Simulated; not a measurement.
{"formula": "Pd4Sb", "space_group": "I4/m", "property": "relaxed structure and formation energy", "method": {"name": "r²SCAN", "program": "dft", "known_error": "On compounds other than oxides and halides in our tests, it missed measured formation enthalpies by 0.06 eV per atom and volumes by 1.6% on average. Its competing phases and elements may have used any of our builds. Put on one zero, their energies agreed within 0.13 meV per atom in nine of ten, but about one magnetic run in fifty ended in another state."}, "notes": ["A learned potential took the relaxation's first steps, and DFT finished it. No distortion of lower symmetry was looked for, except any that an order of spins or orbitals brings, so the crystal may be unstable against one.", "The values with spin–orbit coupling rest on a further run, with no atom moved. All the others leave it out.", "The hull is built from a list of measured and predicted phases of these elements, in the same method. Most of those were relaxed by a learned potential and then loosely by DFT, which in a few left the potential's cell as it was.", "In our tests the cohesive energies of 22 transition metals missed by 0.4 eV per atom on average, and a compound carries its elements' errors in proportion.", "The states at the Fermi level are averaged over about 0.1 eV.", "The formation energy is relative to fcc Pd (ferromagnetic in r²SCAN, unlike the real metal; the moments lower that metal by about 10 meV per Pd atom) and rhombohedral Sb."], "caution": "Some of these results are doubtful; see the notes after them.", "structure": {"cell": {"a": 6.165, "c": 4.192}, "sites": [["Pd", "8h", 0.1972, 0.394, 0], ["Sb", "2a", 0, 0, 0]], "relaxed_in": "r²SCAN", "before_relaxation": {"source": "a calculated one, made by putting other elements into a structure from the Materials Project or the Crystallography Open Database and relaxing it with the learned potential PET-OMat", "space_group": "I4/m", "cell": {"a": 6.231, "c": 4.205}, "sites": [["Pd", "8h", 0.1974, 0.3952, 0], ["Sb", "2a", 0, 0, 0]]}}, "values": {"formation_energy_eV_per_atom": -0.344, "energy_above_hull_meV_per_atom": 15, "cohesive_energy_eV_per_atom": 4.13, "band_gap_eV": 0.0, "states_at_fermi_level_per_eV_per_atom": 0.46, "unenhanced_sommerfeld_coefficient_mJ_per_K2_per_mol_of_atoms": 1.08, "density_g_per_cm3": 11.41, "volume_Å3_per_atom": 15.93, "magnetic_order": "none", "formation_energy_with_spin_orbit_eV_per_atom": -0.337, "band_gap_with_spin_orbit_eV": 0.0, "states_at_fermi_level_with_spin_orbit_per_eV_per_atom": 0.47, "dimensions_of_bonding": 3, "is_polar": false, "nearest_neighbours_Å": {"Pd–Sb": 2.72}, "neighbours": {"Pd": "3 Sb (1 at 2.72 and 2 at 2.88 Å) and 9 Pd at 2.76 to 2.86 Å [cuboctahedron]", "Sb": "12 Pd (4 at 2.72 and 8 at 2.88 Å) [cuboctahedron]"}, "lowest_mixture_of_other_formulas": [{"formula": "Pd5Sb", "space_group": "C2/m", "share_of_atoms": 0.64, "formation_energy_eV_per_atom": -0.315, "structure_is_by_analogy": true}, {"formula": "Pd20Sb7", "space_group": "R-3", "share_of_atoms": 0.36, "formation_energy_eV_per_atom": -0.439, "structure_is_from": "the Materials Project"}], "energy_above_that_mixture_meV_per_atom": 15}, "notes_on_the_results": {"notes": ["Another structure of this formula, one built by analogy with a form of LiPd₃Sb, in space group P-1, lies 8 meV per atom below the crystal. That structure has a formation energy of −0.353 eV per atom and 16.1 Å³ per atom, and is listed with 10 atoms in its primitive cell. On its own mesh of k-points, that structure's gap is zero in r²SCAN.", "No lower state came from starting with parallel spins."]}, "run_times": {"relaxation_and_ground_state": ["The learned potential PET-MAD, first guess at the structure, which DFT may not use (5 atoms): 12 s on 4 vCPUs (Intel Xeon).", "r²SCAN single point, 5 runs (5 atoms): from 6 s (384 k-points, light settings) to 14 s (108 k-points, spin-polarised) on 4 vCPUs, summing to 49 s.", "r²SCAN relaxation (5 atoms, 500 k-points, 5 steps): 33 s on 4 vCPUs (Intel Xeon).", "r²SCAN single point with band energies (5 atoms, 640 k-points, bands at 365 k-points): 17 s on 4 vCPUs (Intel Xeon).", "r²SCAN single point with density of states (5 atoms, 7×7×7 k-mesh, 14×14×14 k-mesh for the density of states): 10 s on 4 vCPUs (Intel Xeon).", "r²SCAN+SOC single point with density of states (5 atoms, 7×7×7 k-mesh, 14×14×14 k-mesh for the density of states): 20 s on 16 vCPUs (AMD EPYC).", "Together these used 13 vCPU-minutes."]}}